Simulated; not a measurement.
{"formula": "C7H8N6O2S", "space_group": "P-1", "property": "refractive index and optical absorption", "method": {"name": "r²SCAN+rVV10 by independent particles, moved to HSE06's gap, without excitons, local fields, phonons or spin–orbit coupling", "program": "dft", "known_error": "In our tests on three crystals of molecules or rare-gas atoms the refractive index was 6 to 9% too high, partly because their relaxed cells are denser than the measured ones."}, "notes": ["Local fields, which are strong in a molecule or a molecular ion, would lower the index most along its bonds, and can halve the birefringence, though they hardly changed a carbonate's.", "The onsets rest on HSE06's gap, which is too narrow in such crystals, and leave out excitons, which lower a real edge and so take back much of that error, or reverse it. In our two tests, that gap lay 0.3 and 0.4 eV above the measured edge of absorption.", "Coordinates of k are in the reciprocal axes of the conventional cell."], "caution": "The crystal's structure or ground state is in some doubt; see the notes after the results.", "values": {"refractive_index_at_long_wavelengths": 1.83, "electronic_permittivity": 3.34, "refractive_index_at_589_nm": 1.89, "refractive_index_at_589_nm_by_polarisation": {"at 34° from a": 1.69, "at 8° from b": 1.93, "at 26° from c": 2.03}, "birefringence_at_long_wavelengths": 0.294, "birefringence_at_589_nm": 0.336, "abbe_number": 16, "onset_of_direct_absorption_at_1_per_μm_eV": 2.92, "onset_above_band_gap_eV": 0.04, "onset_of_direct_absorption_at_10_per_μm_eV": 3.8, "direct_absorption_at_589_nm_per_μm": 0, "efficiency_of_an_ideal_solar_cell_0.5_μm_thick_by_direct_absorption_percent": 3.1}, "structure": {"cell": {"a": 7.248, "b": 8.277, "c": 8.324, "alpha": 101.28, "beta": 95.31, "gamma": 102.84}, "sites": [["C", "2i", 0.0114, 0.2242, 0.4032], ["C", "2i", 0.1982, 0.3462, 0.4057], ["C", "2i", 0.2051, 0.5003, 0.1762], ["C", "2i", 0.256, 0.4667, 0.0205], ["C", "2i", 0.2693, 0.0038, 0.6318], ["C", "2i", 0.3044, 0.2628, 0.1253], ["C", "2i", 0.3654, 0.1107, 0.1544], ["H", "2i", 0.1507, 0.6002, 0.2446], ["H", "2i", 0.1939, 0.469, 0.4797], ["H", "2i", 0.3165, 0.3054, 0.4631], ["H", "2i", 0.2801, -0.0039, 0.0679], ["H", "2i", 0.3537, 0.0933, 0.2798], ["H", "2i", 0.4042, 0.2348, 0.7747], ["H", "2i", 0.5148, 0.1244, 0.1359], ["H", "2i", 0.4701, 0.851, 0.3834], ["O", "2i", 0.2054, 0.7037, 0.944], ["O", "2i", 0.3004, 0.5195, 0.7672], ["N", "2i", 0.1111, 0.7405, 0.5001], ["N", "2i", 0.2362, 0.3689, 0.2413], ["N", "2i", 0.2538, 0.569, 0.9033], ["N", "2i", 0.2706, 0.8684, 0.5172], ["N", "2i", 0.3161, 0.3208, 0.989], ["N", "2i", 0.4084, 0.1467, 0.6716], ["S", "2i", 0.0616, 0.9789, 0.7247]], "relaxed_in": "r²SCAN+rVV10", "starting_structure": "a measured one from the Crystallography Open Database"}, "ground_state": {"method": "r²SCAN+rVV10", "program": "dft", "energy_above_hull_meV_per_atom": 335, "magnetic_order": "none"}, "notes_on_the_results": {"notes": ["Every transition is moved up by 0.90 eV, which makes the least direct gap 2.92 eV, as in HSE06. The band gap in HSE06 is 2.88 eV, and without phonons nothing is absorbed between the two.", "The transition across r²SCAN+rVV10's least direct gap, at the zone-boundary point k = (0.5, −0.5, 0.5), is forbidden or nearly so: its Kane energy 2|p|²/m is under 0.01 eV. The first transition at that point whose mean Kane energy is 1 eV or more lies 1.99 eV higher.", "Some polarisation reaches 1 per μm at 2.92 eV, and each has done so by 3.85 eV. But they don't all reach it at once until 4.79 eV.", "Up to 10 eV, the mean ε₂, smoothed by 0.1 eV, has 5 peaks, of which the lowest in energy and the most prominent are 3.4 at 4.0 eV, 2.8 at 4.9 eV, 2.6 at 5.7 eV and 3.0 at 6.6 eV.", "Sunlight (AM1.5G) offers 2.6 mA/cm² above the band gap of 2.88 eV, of which a film 500 nm thick on a mirror, with no reflection at its front, absorbs 1.3. With only the radiative loss of a perfect absorber with that gap, a film's efficiency would be 3.1%.", "The remaining notes are on the crystal's structure and ground state.", "Its volume ends 7% smaller and its cell's a ends 7% shorter than in the measured structure from which it began. The calculation leaves out thermal and zero-point expansion.", "In our tests on crystals of molecules, so narrow a gap in r²SCAN+rVV10 was typically 25 to 40% narrower than HSE06's, which may itself be too narrow."]}, "run_times": {"this_property": ["HSE06 single point with band energies (48 atoms, 24 k-points, bands at 4 k-points): 31 s on 32 vCPUs (AMD EPYC).", "r²SCAN+rVV10 single point with independent-particle optics (48 atoms, 36 k-points, 199 bands, k·p interpolation between the k-points): 33 s on 16 vCPUs (AMD EPYC).", "r²SCAN+rVV10 single point with independent-particle optics (48 atoms, 36 k-points, 1 k-point for the optics, 63 empty bands): 16 s on 16 vCPUs (AMD EPYC).", "Together these used 30 vCPU-minutes."]}}